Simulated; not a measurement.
{"material": "amorphous As₇Ge₇S₄₃Te₄₃", "nominal_atomic_percent": {"As": 7.0, "Ge": 7.0, "S": 43.0, "Te": 43.0}, "how_its_cells_were_made": "A learned potential (a NEP) cooled 6 melts of about 100 atoms (starting temperature 1200 K) at 0.7 K/ps, under 0.3 GPa, and another, PET-MAD, annealed them. VASP, in r²SCAN+rVV10 without spin, then relaxed each glass's atoms and volume at 0 K. The melts were cooled under a load, which was chosen to bring six trial glasses near their measured densities. So fast a quench leaves more disorder than a real glass has, and the composition may really crystallise or unmix.", "cell": "Number 6 of 6. One cell's values scatter about the glass's.", "atoms_in_the_cell": {"As": 8, "Ge": 7, "S": 44, "Te": 44}, "structure": {"method": "A learned potential's quench, last relaxed in r²SCAN+rVV10 by our DFT code.", "cubic_cell_side_angstrom": 14.678, "positions_angstrom": {"As": [[14.39, 11.21, 11.17], [4.17, 6.7, 9.18], [9.35, 10.82, 10.69], [9.7, 3.72, 13.68], [5.26, 12.27, 8.19], [11.99, 11.44, 3.36], [2.11, 13.32, 8.23], [12.99, 8.15, 9.88]], "Ge": [[12.82, 3.63, 12.13], [6.92, 8.14, 11.1], [11.12, 13.32, 5.72], [7.42, 6.45, 14.05], [11.88, 12.54, 9.11], [4.35, 6.75, 12.8], [3.26, 12.41, 5.07]], "S": [[13.95, 11.64, 8.98], [10.7, 7.89, 9.9], [4.17, 14.22, 7.8], [5.19, 8.78, 12.35], [11.82, 1.82, 11.29], [12.12, 14.14, 7.57], [3.17, 6.73, 14.65], [4.77, 11.23, 6.22], [0.94, 0.6, 8.27], [2.97, 6.31, 11.11], [10.82, 2.58, 0.63], [1.57, 10.05, 10.9], [1.33, 12.78, 6.15], [12.72, 9.63, 11.52], [10.22, 11.18, 8.56], [6.6, 7.89, 0.86], [7.92, 12.58, 11.03], [9.38, 1.3, 1.32], [14.29, 2.61, 13.48], [8.6, 7.45, 12.42], [7.42, 12.86, 7.82], [8.74, 11.66, 2.75], [6.34, 6.48, 9.72], [7.64, 13.01, 5.73], [13.39, 6.58, 4.25], [10.44, 5.93, 9.61], [11.16, 11.11, 5.58], [3.98, 14.38, 4.24], [9.11, 14.41, 5.53], [14.05, 4.86, 10.68], [2.91, 10.87, 3.53], [8.84, 5.18, 0.52], [0.36, 8.85, 13.93], [1.22, 1.06, 10.24], [11.43, 5.08, 13.13], [12.31, 13.67, 3.87], [7.57, 9.73, 9.71], [5.9, 5.15, 13.04], [13.76, 6.73, 11.5], [13.16, 12.0, 0.83], [4.09, 8.95, 8.86], [14.01, 10.45, 3.86], [11.61, 13.05, 11.27], [9.7, 3.46, 4.42]], "Te": [[6.33, 7.77, 6.01], [13.61, 7.16, 0.44], [0.7, 11.6, 2.18], [8.3, 3.52, 9.97], [5.47, 11.41, 14.54], [8.77, 10.37, 13.96], [1.27, 13.34, 13.59], [4.0, 3.57, 3.61], [2.56, 3.15, 10.39], [4.49, 3.08, 8.43], [4.11, 12.38, 12.03], [6.81, 0.86, 13.37], [2.04, 9.45, 0.79], [11.6, 5.99, 2.72], [4.42, 0.44, 12.04], [1.2, 4.06, 1.94], [13.92, 4.0, 7.03], [1.9, 7.45, 5.74], [13.68, 14.3, 0.25], [10.66, 7.89, 6.24], [0.44, 2.35, 5.12], [6.31, 11.31, 2.74], [11.23, 9.11, 0.07], [11.45, 2.1, 5.26], [0.65, 7.08, 2.88], [10.33, 8.49, 2.63], [1.99, 0.21, 2.96], [7.22, 6.07, 4.0], [5.07, 6.34, 2.0], [9.3, 12.69, 0.61], [6.2, 3.81, 5.32], [6.01, 13.85, 1.01], [13.26, 2.8, 3.14], [3.06, 0.47, 0.27], [9.8, 5.57, 7.15], [5.25, 2.55, 1.32], [1.6, 5.32, 7.52], [7.9, 2.37, 3.07], [9.48, 14.23, 11.88], [10.73, 2.54, 9.23], [8.33, 9.54, 5.77], [1.76, 9.24, 8.45], [1.28, 4.38, 13.92], [6.63, 1.45, 9.06]]}}, "density": {"method": "The volume that VASP's r²SCAN+rVV10 gave after the learned potential's quench.", "known_error": "It was about 4% under the measured density in 32 chalcogenide glasses and films.", "g_per_cm3": 4.27}, "thermal_conductivity": {"method": "Calculated by the harmonic theory of Allen and Feldman, in r²SCAN+rVV10 without spin, by our plane-wave PAW DFT code. That relaxed the cell's atoms again at its volume, to 0.003 eV/Å, and found its force constants by perturbation theory, at 300 eV and Γ. They were interpolated to 4×4×4 wavevectors. The long-ranged forces of the Born charges are left out in this cell, where the filled and empty levels at that k-point, which may be a defect's, lie within 0.5 eV, and the levels there are smeared by 0.05 eV. A mode's diffusivity sums its couplings to the others by the heat flux, and we gave that sum's delta function a Gaussian's standard deviation of 0.39 meV, which is four spacings of the lower half of the modes. The modes have Bose–Einstein statistics, and the structure is frozen at every temperature. Anharmonicity, the long free paths of sound waves, any electrons' heat and a film's interfaces are left out.", "known_error": "It usually reads low, and it failed its check on changes. For about 35 chalcogenide glasses and films at room temperature, it gave a median of about 0.75 of the measured value, and 0.6 to 1.15 for eight in ten. Most bulk selenides read about 0.7, as did Ge₂Sb₂Te₅, the best-measured film, while one laboratory's films and two Te-rich glasses mostly read high. It followed the changes among bulk Ge–Ga–Se glasses, but among like tellurides it did worse than assuming none. Other temperatures are unchecked, and many such glasses soften or crystallise below 600 K.", "cautions": ["Some of these results are doubtful; see the notes after them."], "at_300_k_w_per_m_k": 0.141, "along_x_y_and_z_at_300_k_w_per_m_k": [0.161, 0.124, 0.139], "by_temperature_w_per_m_k": {"100 K": 0.13, "150 K": 0.136, "200 K": 0.139, "250 K": 0.14, "300 K": 0.141, "400 K": 0.142, "500 K": 0.142, "600 K": 0.143}, "notes_on_the_results": {"cautions": ["In this cell, some interpolated modes away from Γ are imaginary, and are left out."]}}, "run_times": ["r²SCAN+rVV10 relaxation, perturbation theory and Allen–Feldman sums in our DFT code (103 atoms): 864 s on 16 vCPUs (AMD EPYC)."]}